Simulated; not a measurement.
{"formula": "YAlS3", "space_group": "Pnma", "property": "Seebeck coefficient against doping and temperature", "of": {"carriers": "electrons"}, "method": {"name": "Boltzmann equation at a constant relaxation time, on HSE06's bands with spin–orbit coupling, as our own script fitted them to its levels and r²SCAN's", "program": "The DFT code and BoltzTraP2 26.3.1", "known_error": "In our only tests with gaps over 1 eV in r²SCAN, on three oxides and TiCoSb, whose gaps reach 2.2 eV, it fell short of all 14 measured coefficients, typically by a third. Our checks add no k-points between the lines that a note describes, so a value can occasionally be off by several times what they show, above all where many bands cross near an edge, as in a supercell."}, "notes": ["Each mass is that of one parabolic band with as many electrons and the same conductivity or Seebeck coefficient.", "The values without an axis are for grains of all orientations side by side.", "While one sign of carrier conducts, the coefficient depends on how the relaxation time changes with energy, and not on its length. The second set of values has scattering in proportion to the density of states, which in doped crystals missed measurements by more, nearly always falling short, and sometimes had the wrong sign.", "The highest power factor is sought among the dopings of 10¹⁷ to 10²¹ per cm³ that give the coefficient the carriers' own sign, and leave the Fermi level within 0.5 eV of the gap.", "Doping only moves the Fermi level in the static crystal's bands, which is crude at 10²¹ per cm³. Phonon drag and polarons are left out, and whether the crystal can be so doped or so heated isn't calculated.", "The remaining notes are on the crystal's structure and ground state.", "The gap in r²SCAN is typically 20 to 30% too narrow, by our tests."], "caution": "The crystal's structure or ground state is in some doubt; see the notes after the results.", "values": {"net_doping_per_cm3": [1e+18, 1e+19, 1e+20, 1e+21], "seebeck_coefficient_microvolt_per_K": {"300 K": [-605, -408, -222, -84], "600 K": [-708, -510, -314, -136], "900 K": [-754, -556, -359, -168]}, "seebeck_coefficient_with_scattering_by_density_of_states_microvolt_per_K": {"300 K": [-530, -334, -154, -40], "600 K": [-639, -441, -249, -94], "900 K": [-702, -504, -309, -134]}, "seebeck_coefficient_by_axis_microvolt_per_K": {"a": {"300 K": [-620, -423, -241, -101], "600 K": [-732, -534, -338, -153], "900 K": [-772, -574, -376, -180]}, "b": {"300 K": [-603, -406, -219, -81], "600 K": [-704, -506, -311, -133], "900 K": [-753, -555, -358, -169]}, "c": {"300 K": [-595, -397, -208, -65], "600 K": [-684, -486, -290, -112], "900 K": [-730, -532, -334, -145]}}, "conductivity_over_relaxation_time_1e18_per_ohm_m_s": {"300 K": [0.037, 0.36, 3.5, 29], "600 K": [0.03, 0.3, 3.0, 26], "900 K": [0.026, 0.26, 2.6, 23]}, "conductivity_over_relaxation_time_by_axis_1e18_per_ohm_m_s": {"a": {"300 K": [0.03, 0.29, 2.9, 31], "600 K": [0.029, 0.29, 2.9, 29], "900 K": [0.028, 0.28, 2.8, 27]}, "b": {"300 K": [0.046, 0.46, 4.4, 35], "600 K": [0.037, 0.37, 3.6, 31], "900 K": [0.032, 0.32, 3.1, 28]}, "c": {"300 K": [0.035, 0.34, 3.3, 22], "600 K": [0.025, 0.25, 2.4, 18], "900 K": [0.019, 0.19, 1.9, 15]}}, "fermi_level_above_the_conduction_band_bottom_eV": {"300 K": [-0.11, -0.05, 0.01, 0.13], "600 K": [-0.29, -0.17, -0.05, 0.1], "900 K": [-0.5, -0.32, -0.14, 0.07]}, "conductivity_mass_in_electron_masses": {"300 K": [0.77, 0.77, 0.8, 0.96], "600 K": [0.93, 0.93, 0.94, 1.1], "900 K": [1.1, 1.1, 1.1, 1.2]}, "seebeck_mass_in_electron_masses": {"300 K": [2.4, 2.4, 2.5, 2.9], "600 K": [2.6, 2.6, 2.7, 2.7], "900 K": [2.5, 2.5, 2.5, 2.4]}, "highest_power_factor_over_relaxation_time_1e10_W_per_m_K2_s": {"300 K": 22, "600 K": 50, "900 K": 66}, "doping_at_that_power_factor_per_cm3": {"300 K": 5e+20, "600 K": 7e+20, "900 K": 9e+20}, "seebeck_coefficient_at_that_power_factor_microvolt_per_K": {"300 K": -114, "600 K": -161, "900 K": -177}, "gap_of_these_bands_eV": 3.17}, "structure": {"cell": {"a": 6.794, "b": 9.048, "c": 6.255}, "sites": [["Y", "4c", 0.1012, 0.25, 0.4641], ["Al", "4a", 0, 0, 0], ["S", "4c", 0.4713, 0.25, 0.6239], ["S", "8d", 0.1841, 0.5578, 0.6836]], "relaxed_in": "r²SCAN", "starting_structure": "a calculated one from the Alexandria database"}, "ground_state": {"method": "r²SCAN", "program": "dft", "energy_above_hull_meV_per_atom": 46, "magnetic_order": "none"}, "notes_on_the_results": {"notes": ["The bands are r²SCAN's, corrected by a fit to HSE06's own levels at 36 k-points. Near the edges the fit misses a point that is left out of it by about 8 meV, on average.", "The bands have a gap of 3.17 eV, against a gap of 2.67 eV in r²SCAN with spin–orbit coupling.", "Within 0.3 eV of their bottom, the conduction bands have minima at a point near k = (0.23, 0, 0.32) (4 valleys), at the zone-boundary point k = (0, 0.5, 0) (one valley, shared by 2 bands, 0.08 eV higher) and at the zone-boundary point k = (0.5, 0, 0) (one valley, 0.12 eV higher). Here k is in the reciprocal axes of the conventional cell. Valleys with a barrier of under 15 meV between them count as one. Where two bands cross, the interpolation can make the crossing look like a valley.", "The sums count the calculated bands' states within 1.2 eV of the band edges, with BoltzTraP2's limit on the Fermi function's argument (fd._FD_XMAX) set to 60. For the second set, our script finds the mean squared velocity at each energy in bins of 0.005 meV, on up to eight randomly shifted k-meshes.", "BoltzTraP2 interpolated the bands from 838 k-points that symmetry leaves distinct, and misses further points near the edges by about 2 meV. The crystal's lattice planes lie up to 9.0 Å apart, so each k-point near a band edge was put on a line of 12 across the zone, at right angles to those planes. As a check, the sums were repeated with lines of half as many, and with a Fourier series that is smoother from one line to the next, each time with other random shifts. That changes the given tables of Seebeck coefficients and conductivities by 3% or less, with a coefficient's size taken as at least 86 μV/K and at most 500.", "The remaining notes are on the crystal's structure and ground state.", "Another structure of this formula, one from Alexandria in space group Ama2, lies 8 meV per atom below the crystal."]}, "run_times": {"this_property": ["r²SCAN+SOC single point with band energies, 7 runs (20 atoms, 24 k-points): from 11 s (bands at 6 k-points) to 49 s (bands at 92 k-points) on 16 vCPUs, summing to 3.8 min.", "Gaussian-process model of a hybrid's correction to the bands, 3 runs: 2 to 3 s each on 4 vCPUs, summing to 7 s.", "HSE06+SOC single point with band energies, 2 runs (20 atoms, 12 k-points, light settings): 2.3 min (bands at 18 k-points) and 3.8 min (bands at 12 k-points) on 16 vCPUs.", "r²SCAN+SOC single point with band energies, 5 runs (20 atoms, 24 k-points): from 47 s to 2.4 min (both of those: bands at 97 k-points) on 16 vCPUs (Intel Xeon), summing to 8.5 min.", "BoltzTraP2, band interpolation and Boltzmann transport, 3 runs (20 atoms, 17 bands): from 17 s (838 irreducible k-points) to 20 s (758 irreducible k-points) on 4 vCPUs (AMD EPYC), summing to 55 s.", "BoltzTraP2, band interpolation and search for valleys (20 atoms, 17 bands, 360 irreducible k-points): 3 s on 4 vCPUs (AMD EPYC).", "Together these used 5.0 vCPU-hours."]}}